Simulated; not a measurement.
{"formula": "Cs2SrMgAs2", "space_group": "P-4m2", "property": "relaxed structure and formation energy", "method": {"name": "r²SCAN+rVV10", "program": "dft"}, "notes": ["A learned potential took the relaxation's first steps, and DFT finished it. No distortion of lower symmetry was looked for, except any that an order of spins or orbitals brings, so the crystal may be unstable against one.", "The hull is built from a list of measured and predicted phases of these elements, in the same method. Most of those were relaxed by a learned potential and then loosely by DFT, which in a few left the potential's cell as it was.", "Our list of phases has no other structure of this formula, so none was compared.", "The gap in r²SCAN+rVV10 is typically 20 to 30% too narrow, by our tests."], "values": {"formation_energy_eV_per_atom": -0.882, "energy_above_hull_meV_per_atom": 57, "cohesive_energy_eV_per_atom": 2.79, "band_gap_eV": 1.32, "gap_is_direct": false, "least_direct_gap_eV": 1.57, "density_g_per_cm3": 4.14, "volume_Å3_per_atom": 35.3, "magnetic_order": "none", "dimensions_of_bonding": 3, "is_polar": false, "nearest_neighbours_Å": {"Mg–As": 2.96, "Sr–As": 2.96, "Cs–As": 3.73}, "neighbours": {"Cs": "5 As (1 at 3.73 and 4 at 3.87 Å) [CsAs₅ square pyramid]", "Sr": "4 As at 2.96 Å [SrAs₄ tetrahedron, angles 106 to 116°]", "Mg": "4 As at 2.96 Å [MgAs₄ tetrahedron, angles 106 to 116°]", "As": "2 Sr at 2.96 Å, 2 Mg at 2.96 Å and 5 Cs (1 at 3.73 and 4 at 3.87 Å)"}, "shortest_distances_of_other_pairs_Å": {"Sr–Mg": 3.56, "Cs–Sr": 3.98, "Cs–Mg": 3.98}, "lowest_mixture_of_other_formulas": [{"formula": "CsMgAs", "space_group": "P4/nmm", "share_of_atoms": 0.5, "formation_energy_eV_per_atom": -0.858, "structure_is_by_analogy": true}, {"formula": "CsSrAs", "space_group": "P4/nmm", "share_of_atoms": 0.5, "formation_energy_eV_per_atom": -1.02, "structure_is_from": "OQMD"}], "energy_above_that_mixture_meV_per_atom": 57}, "structure": {"cell": {"a": 5.029, "c": 8.374}, "sites": [["Cs", "2g", 0, 0.5, 0.3683], ["Sr", "1a", 0, 0, 0], ["Mg", "1b", 0.5, 0.5, 0], ["As", "2g", 0, 0.5, 0.8134]], "relaxed_in": "r²SCAN+rVV10", "before_relaxation": {"source": "a calculated one from the Open Quantum Materials Database", "space_group": "P-4m2", "cell": {"a": 5.074, "c": 8.534}, "sites": [["Cs", "2g", 0, 0.5, 0.3642], ["Sr", "1a", 0, 0, 0], ["Mg", "1b", 0.5, 0.5, 0], ["As", "2g", 0, 0.5, 0.8134]]}}, "notes_on_the_results": {"notes": ["Through its 4 As, Sr shares edges with 4 Mg, and corners with 4 Sr (Sr–As–Sr 116°). Through its 4 As, Mg shares edges with 4 Sr, and corners with 4 Mg (Mg–As–Mg 116°). That count leaves out Cs.", "The formation energy is relative to bcc Cs, fcc Sr (ferromagnetic in r²SCAN+rVV10, unlike the real metal; the moments lower that metal by about 8 meV per Sr atom), hcp Mg and grey As.", "No moments survive from a start with parallel spins.", "The band gap is indirect, from A to Γ. The least direct gap lies at Γ."], "on_the_method": {"known_error": "On compounds with a large volume per atom in our tests, it missed measured formation enthalpies by 0.06 eV per atom and volumes by 1.7% on average. Its competing phases and elements may have used any of our builds. Put on one zero, their energies agreed within 0.13 meV per atom in nine of ten, but about one magnetic run in fifty ended in another state."}}, "run_times": {"relaxation_and_ground_state": ["The learned potential PET-MAD, first guess at the structure, which DFT may not use (6 atoms): 12 s on 4 vCPUs (AMD EPYC).", "r²SCAN+rVV10 single point (6 atoms, 75 k-points, spin-polarised): 17 s on 4 vCPUs (Intel Xeon).", "r²SCAN+rVV10 relaxation, 2 runs (6 atoms): 17 s (192 k-points, 2 steps) and 22 s (75 k-points, 6 steps) on 4 vCPUs (Intel Xeon).", "r²SCAN+rVV10 single point with band energies, 2 runs (6 atoms, 75 k-points): 10 s (bands at 6 k-points) and 13 s (bands at 40 k-points) on 4 vCPUs (Intel Xeon).", "Together these used 6.1 vCPU-minutes."]}}